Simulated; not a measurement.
{"formula": "Co3(P2O7)2", "space_group": "P2_1/c", "property": "band gap and magnetic moments under pressure", "method": {"name": "r²SCAN+U (U = 2.3 eV on Co), from cells of slightly less and more volume with the shape and atoms relaxed, at 0 K", "program": "dft", "known_error": "In our tests of r²SCAN on nine mostly stiff crystals without moments, the gap's dE/d ln V was on average 1.0 eV from the measured one and its dE/dP 7 meV per GPa, though a soft crystal's error per GPa can be many times that, and those tests say nothing of a magnet's slopes."}, "notes": ["The remaining notes are on the crystal's structure and ground state.", "In our tests on oxides, the gap in r²SCAN with a U missed measured ones by 0.5 eV on average, and was about as often too wide as too narrow.", "r²SCAN+U can choose the wrong magnetic order, or give one to a crystal that really has none."], "caution": "Some of these results are doubtful; see the notes after them.", "structure": {"cell": {"a": 7.196, "b": 7.783, "c": 9.269, "beta": 109.77}, "sites": [["Co", "2a", 0, 0, 0], ["Co", "4e", 0.1956, 0.1251, 0.5312], ["P", "4e", 0.1137, 0.7121, 0.8019], ["P", "4e", 0.4007, 0.0406, 0.2895], ["O", "4e", 0.0011, 0.2137, 0.8711], ["O", "4e", 0.0345, 0.5796, 0.8884], ["O", "4e", 0.1312, 0.615, 0.3795], ["O", "4e", 0.2664, 0.1069, 0.1318], ["O", "4e", 0.3257, 0.6507, 0.8095], ["O", "4e", 0.3721, 0.152, 0.4137], ["O", "4e", 0.3851, 0.5127, 0.1923]], "relaxed_in": "r²SCAN+U (U = 2.3 eV on Co)", "starting_structure": "a calculated one from the Materials Project"}, "values": {"gap_slope_with_pressure_meV_per_GPa": -8.3, "gap_slope_with_log_volume_eV": 0.55, "least_direct_gap_slope_with_log_volume_eV": 0.54, "log_moment_slope_with_log_volume": -0.02, "hydrostatic_bulk_modulus_GPa": 65.5}, "ground_state": {"method": "r²SCAN+U", "program": "dft", "energy_above_hull_meV_per_atom": 42, "band_gap_eV": 0.21, "magnetic_order": "antiferromagnetic", "kind_of_order_is_decided_in_this_method": false}, "notes_on_the_results": {"notes": ["With 1% less and more volume (steps of 0.01 in ln V), and the shape and atoms relaxed, in the same magnetic order, the pressure changes by +0.68 and −0.63 GPa, which is a bulk modulus of 65.5 GPa. Each 1% of volume changes a by 0.37%, b by 0.42% and c by 0.28%, and the angles too.", "The r²SCAN+U gap changes by −6 meV when squeezed and by +5 meV when stretched, so dE/d ln V is 0.55 eV and dE/dP is −8.3 meV per GPa.", "The gap stays direct, so the least direct gap has nearly the same slope.", "The integral of the spin density's size, which is 0.52 μB per atom, changes by +0.01% when squeezed and by −0.02% when stretched, so d ln m/d ln V is −0.02.", "A slope of under 1 eV in the volume is within the method's error, so even its sign is unsure."]}, "run_times": {"this_property": ["r²SCAN+U relaxation in a fixed cell, 9 runs (42 atoms, 80 k-points, spin-polarised): from 50 s (1 step) to 9.9 min (6 steps) on 16 vCPUs, summing to 46 min.", "r²SCAN+U single point with band energies, 3 runs (42 atoms, 80 k-points, bands at 158 k-points, spin-polarised): 2.9 to 3.9 min each on 16 vCPUs (Intel Xeon), summing to 9.6 min.", "Together these used 15 vCPU-hours."]}}